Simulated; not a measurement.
{"formula": "Eu2YbNbO6", "space_group": "P2_1/c", "property": "Mössbauer parameters", "of": {"nucleus": "151Eu"}, "method": {"name": "r²SCAN", "program": "dft", "known_error": "In our tests its isomer shifts missed 26 measured ones by 1.3 mm/s on average, of a range of 14."}, "notes": ["The parameters are for atoms at rest. Velocities are for the γ ray of 21.54 keV. The coupling is eQVzz, for the ground level's tabulated quadrupole moment Q of +903 mb (Stone, IAEA, INDC(NDS)-0833, 2021).", "The isomer shift is against EuF₃, from the density at the nucleus by a straight line that is fitted to the measured shifts of 26 sites. It spreads the shifts of Eu(II) about half as widely again as they are measured. For Eu(III) it has held only in oxides and a fluoride. Beside Cl and Br, r²SCAN left that ion partly divalent, and its shift 4 mm/s too low. We haven't compared this nucleus's calculated couplings with measured ones.", "Spin–orbit coupling is left out, which can move the gradients at and beside Eu and Yb. In our tests it moved some heavy elements' by next to nothing, and Bi's in Bi₂Se₃ by over half.", "The gradients are those of the magnetic state, whose order, uneven filling of the orbitals or slight distortion can give a site a gradient or an asymmetry that the structure's symmetry forbids.", "The remaining notes are on the crystal's structure and ground state.", "r²SCAN can make the volume of a compound of divalent Eu 5% too small. r²SCAN binds trivalent Yb too weakly, by about 0.6 eV for each Yb atom beyond its usual error, and divalent YbCl₂ by 0.4, in our tests against measurement. It also puts Yb's filled 4f levels too high, which narrows the gap of a compound of divalent Yb or closes it.", "r²SCAN puts europium's filled 4f states too high, so the real gap may be much wider than r²SCAN's.", "r²SCAN can choose the wrong magnetic order, or give one to a crystal that really has none."], "caution": "The crystal's structure or ground state is in some doubt; see the notes after the results.", "values": {"sites": {"Eu": {"isomer_shift_mm_per_s": -9.5, "quadrupole_coupling_mm_per_s": -13.99, "Vzz_1e21_V_per_m2": -11.1, "asymmetry": 0.42, "Vzz_axis": "at 57° to its shortest bond (to O)"}}}, "structure": {"cell": {"a": 5.708, "b": 5.885, "c": 9.944, "beta": 124.91}, "sites": [["Eu", "4e", 0.2629, 0.0522, 0.7482], ["Yb", "2a", 0, 0, 0], ["Nb", "2d", 0.5, 0, 0.5], ["O", "4e", 0.1648, 0.0351, 0.2659], ["O", "4e", 0.2692, 0.6899, 0.0507], ["O", "4e", 0.3717, 0.2199, 0.0572]], "relaxed_in": "r²SCAN", "starting_structure": "a guess, made by putting other elements into another crystal's structure, and relaxing or resizing it with learned potentials"}, "ground_state": {"method": "r²SCAN", "program": "dft", "energy_above_hull_meV_per_atom": 0, "magnetic_order": "ferrimagnetic", "kind_of_order_is_decided_in_this_method": false}, "notes_on_the_results": {"notes": ["No hyperfine field is given, since in our tests at Eu and Gd its contact part was 3 to 8 times the whole measured field.", "The remaining notes are on the crystal's structure and ground state.", "The magnetic order is undecided, since the lowest states are too close to rank with confidence."]}, "run_times": {"this_property": ["r²SCAN single point with electric field gradients, with its SCF unconverged, 3 runs (20 atoms, spin-polarised): from 8.2 min (336 k-points) to 50 min (672 k-points) on 16 vCPUs (Intel Xeon), summing to 79 min.", "r²SCAN single point with electric field gradients, 2 runs (20 atoms, spin-polarised): 13 min (336 k-points) and 40 min (672 k-points) on 32 vCPUs (Intel Xeon).", "Together these used 50 vCPU-hours."]}}